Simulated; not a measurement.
{"formula": "EuGa2O(BO3)2", "space_group": "C2", "property": "Bader charges", "method": {"name": "r²SCAN, with Bader's analysis of the density", "program": "our DFT code", "known_error": "In our tests on over 100 crystals, our DFT code's and VASP's mean charges of an element differed by 0.01 e in the median, and by about 0.3 e at most, in perchlorates, where our DFT code's match a calculation with all the electrons."}, "notes": ["Sites are numbered by element in the order of the structure's list, and are given only where an element's atoms differ by 0.05 e or more.", "A Bader charge is not an oxidation state: in a salt it's usually smaller, and in an alloy it also counts how the atoms share the space.", "Our own script averages the atoms' charges, and gives any maximum of the density on a bond between two like atoms of a non-metal or metalloid to those atoms.", "Electrons between the atoms, as in an electride, count as an atom's unless the density has a maximum there.", "The remaining notes are on the crystal's structure and ground state.", "r²SCAN can make the volume of a compound of divalent Eu 5% too small.", "r²SCAN can choose the wrong magnetic order in a metal."], "caution": "The crystal's structure or ground state is in some doubt; see the notes after the results.", "values": {"mean_charges_e": {"Eu": 1.67, "Ga": 2.0, "B": 2.42, "O": -1.5}, "charges_of_unlike_sites_e": {"O1": -1.32, "O2": -1.52, "O3": -1.54, "O4": -1.53}, "mean_basin_volumes_Å3": {"Eu": 18.3, "Ga": 9.2, "B": 1.7, "O": 17.0}}, "structure": {"cell": {"a": 8.515, "b": 4.901, "c": 8.649, "beta": 109.46}, "sites": [["Eu", "2a", 0, 0, 0], ["Ga", "4c", 0.0519, 0.4826, 0.7064], ["B", "4c", 0.2427, 0.9968, 0.7967], ["O", "2b", 0, 0.3859, 0.5], ["O", "4c", 0.1054, 0.836, 0.7765], ["O", "4c", 0.1081, 0.388, 0.1991], ["O", "4c", 0.2308, 0.2689, 0.8343]], "relaxed_in": "r²SCAN", "starting_structure": "a calculated one, made by putting other elements into a structure from the Materials Project or the Crystallography Open Database and relaxing it with the learned potential PET-OMat"}, "ground_state": {"method": "r²SCAN", "program": "our DFT code", "energy_above_hull_meV_per_atom": 61, "magnetic_order": "ferromagnetic", "kind_of_order_is_decided_in_this_method": false}, "notes_on_the_results": {"notes": ["The basins leave out 6% of the cell, where the density is under 0.001 electrons per bohr³.", "The remaining notes are on the crystal's structure and ground state.", "The crystal's relaxation moved far from the starting structure.", "The crystal's relaxation began in space group R32 with 12 atoms in the primitive cell, and didn't keep that symmetry.", "Another structure of this formula, one built by analogy with a form of SrGa₂B₂O₇, in space group Cmcm, lies 37 meV per atom below the crystal.", "Going by its formulas, the lowest mixture of competing phases holds more trivalent Eu than the crystal does. r²SCAN binds that ion too weakly, and so puts the crystal too low against that mixture.", "The magnetic order is undecided, since the lowest states are too close to rank with confidence.", "r²SCAN puts europium's filled 4f states too high, which often closes a gap, and then makes its magnetic order unreliable. In that functional the crystal's electrons nearly fill whole bands, so the real one may well be a semiconductor."]}, "run_times": {"this_property": ["Our DFT code, r²SCAN single point with Bader charges (12 atoms, 500 k-points, spin-polarised): 80 s on 16 vCPUs (Intel Xeon)."]}}